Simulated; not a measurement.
{"formula": "C13H14Cl2SiZr", "space_group": "P-1", "property": "effective masses", "method": {"name": "r²SCAN+rVV10 without spin–orbit coupling or phonons, as the bare bands' conductivity masses, averaged over each edge's carriers at 300 K", "program": "The DFT code and BoltzTraP2 26.3.1"}, "notes": ["A carrier's mass is the harmonic mean over directions.", "The distance to the next band is the least at one k-point, among the states within 0.1 eV of the edge.", "A density-of-states mass gives the effective density of states at 300 K, and can lie under the conductivity mass where a band isn't parabolic.", "Values are capped at 50 mₑ. A heavier mass is only rough, and the interpolation's noise can make it far too light.", "Coordinates of k are in the reciprocal axes of the conventional cell.", "The remaining notes are on the crystal's structure and ground state.", "In a crystal of molecules, the gap in r²SCAN+rVV10 was typically 35 to 45% narrower than by G₀W₀ in our tests."], "values": {"electron_mass_mₑ": 6.2, "electron_masses_by_direction_mₑ": {"at 16° from b": 4.5, "at 16° from a": 5.2, "at 8° from the normal to the ab plane": 15}, "electron_density_of_states_mass_mₑ": 4.3, "effective_density_of_conduction_states_at_300_K_per_cm3": 2.3e+20, "conduction_bottom_at": "Γ", "distance_to_the_next_conduction_band_eV": 0.02, "hole_mass_mₑ": 3.1, "hole_masses_by_direction_mₑ": {"along b": 1.0, "at 17° from the normal to the ab plane": "over 50", "at 17° from a": "over 50"}, "hole_density_of_states_mass_mₑ": 7.7, "effective_density_of_valence_states_at_300_K_per_cm3": 5.4e+20, "valence_top_at": "zone-boundary point k = (0.5, 0, 0.5)", "distance_to_the_next_valence_band_eV": 0.0}, "structure": {"cell": {"a": 7.395, "b": 8.551, "c": 10.683, "alpha": 86.42, "beta": 81.16, "gamma": 88.75}, "sites": [["Zr", "2i", 0.1664, 0.2373, 0.1608], ["Si", "2i", 0.3507, 0.2157, 0.4268], ["C", "2i", 0.0791, 0.5218, 0.2084], ["C", "2i", 0.086, 0.4331, 0.3246], ["C", "2i", 0.1059, 0.9425, 0.2013], ["C", "2i", 0.1069, 0.0116, 0.3187], ["C", "2i", 0.2572, 0.527, 0.1399], ["C", "2i", 0.2702, 0.3845, 0.3298], ["C", "2i", 0.2831, 0.9534, 0.1324], ["C", "2i", 0.2901, 0.2149, 0.6031], ["C", "2i", 0.2875, 0.0631, 0.3243], ["C", "2i", 0.3744, 0.4403, 0.2123], ["C", "2i", 0.3945, 0.0296, 0.2059], ["C", "2i", 0.4164, 0.7569, 0.5319], ["C", "2i", 0.4792, 0.2956, 0.5977], ["H", "2i", 0.0115, 0.1057, 0.831], ["H", "2i", -0.0115, 0.0255, 0.3907], ["H", "2i", 0.0301, 0.5948, 0.6031], ["H", "2i", 0.042, 0.4275, 0.8239], ["H", "2i", 0.1709, 0.2778, 0.6488], ["H", "2i", 0.2931, 0.0972, 0.6492], ["H", "2i", 0.2963, 0.5838, 0.0469], ["H", "2i", 0.3257, 0.9132, 0.0386], ["H", "2i", 0.3239, 0.6722, 0.5872], ["H", "2i", 0.3411, 0.8663, 0.5184], ["H", "2i", 0.4518, 0.7368, 0.321], ["H", "2i", 0.4606, 0.4227, 0.5937], ["H", "2i", 0.4622, 0.9433, 0.822], ["H", "2i", 0.4802, 0.5789, 0.8159], ["Cl", "2i", 0.16, 0.7661, 0.8569], ["Cl", "2i", 0.2962, 0.2593, 0.9367]], "relaxed_in": "r²SCAN+rVV10", "starting_structure": "a measured one from the Crystallography Open Database"}, "ground_state": {"method": "r²SCAN+rVV10", "program": "dft", "energy_above_hull_meV_per_atom": 156, "magnetic_order": "none"}, "notes_on_the_results": {"notes": ["Holes, whose edge lies at the zone-boundary point k = (0.5, 0, 0.5): 1.03 mₑ along b, 120 at 17° from the normal to the ab plane and 160 at 17° from a, with a harmonic mean of 3.06. Their density-of-states mass, with all bands and valleys, is 7.73 mₑ. At the edge's own wavevector, the next band lies 0.05 eV lower. Among the states within 0.1 eV of the edge, that vertical distance falls to zero."], "on_the_method": {"known_error": "We have no test on crystals of molecules or on bands as narrow as its electrons' and holes', whose masses depend strongly on the functional, and whose real carriers often hop as small polarons."}}, "run_times": {"this_property": ["r²SCAN+rVV10 single point with band energies, 5 runs (62 atoms, 18 k-points): from 11 s (bands at 46 k-points) to 67 s (bands at 300 k-points) on 16 vCPUs, summing to 3.4 min.", "BoltzTraP2, band interpolation and Boltzmann transport (62 atoms, 6 bands, 580 irreducible k-points): 4 s on 4 vCPUs (AMD EPYC).", "Together these used 55 vCPU-minutes."]}}